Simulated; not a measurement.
{"formula": "AgSnVO5", "space_group": "C2/c", "property": "band gap", "method": {"name": "HSE06, without phonons or spin–orbit coupling, but for the values that name the coupling", "program": "dft", "known_error": "In our tests on 25 oxides of early transition metals to which it gave 2 to 4 eV, HSE06 missed the measured gap, mostly an edge of absorption, by 0.4 eV on average, and was usually too wide."}, "notes": ["The change that spin–orbit coupling makes to the gap is from HSE06 made self-consistent with it.", "Coordinates of k are in the reciprocal axes of the conventional cell."], "structure": {"cell": {"a": 7.106, "b": 9.016, "c": 7.356, "beta": 113.69}, "sites": [["Ag", "4e", 0, 0.3307, 0.25], ["Sn", "4a", 0, 0, 0], ["V", "4e", 0, 0.6734, 0.25], ["O", "4e", 0, 0.0801, 0.25], ["O", "8f", 0.0937, 0.2123, 0.6206], ["O", "8f", 0.1925, 0.4366, 0.9112]], "relaxed_in": "r²SCAN", "starting_structure": "a calculated one from the Alexandria database"}, "values": {"band_gap_eV": 2.8, "gap_type": "indirect", "valence_top_at": "zone-boundary point k = (0.5, 0.5, −0.5)", "conduction_bottom_at": "zone-boundary point k = (0, 1, 0)", "least_direct_gap_eV": 2.91, "least_direct_gap_at": "zone-boundary point k = (0, 1, 0)", "band_gap_with_spin_orbit_eV": 2.77, "least_direct_gap_with_spin_orbit_eV": 2.85}, "ground_state": {"method": "r²SCAN", "program": "dft", "energy_above_hull_meV_per_atom": 33, "band_gap_eV": 1.62, "band_gap_with_spin_orbit_eV": 1.58, "magnetic_order": "none"}, "run_times": {"this_property": ["HSE06 single point with band energies, 2 runs (16 atoms): 20 s (3×3×3 k-mesh, bands at 2 k-points) and 30 s (45 k-points, bands at 5 k-points) on 16 vCPUs (AMD EPYC).", "HSE06+SOC single point with band energies (16 atoms, 3×3×3 k-mesh, bands at 2 k-points): 2.2 min on 16 vCPUs (AMD EPYC).", "Together these used 49 vCPU-minutes."]}}